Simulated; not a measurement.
{"formula": "BaTiO3", "space_group": "P4mm", "property": "barrier to an ion's migration", "of": {"ion": "O", "charge": -2, "mechanism": "vacancy", "path": "the easiest that leads in all three directions"}, "method": {"name": "r²SCAN in a supercell, on paths from nudged elastic bands in the learned potential PET-MAD", "program": "The DFT code, with UPET 0.3.1 and ASE 3.30 for the paths", "known_error": "For doubly charged ions in crystals without moments we have compared only four barriers with measurements, which plain r²SCAN missed by 0.1 to 0.3 eV, three of them too low."}, "notes": ["The barrier is the least energy, above the lowest form of one isolated vacancy, at which the hops that were found join into one network in three directions. The energy to make the vacancy, its binding to other defects, and zero-point motion are left out.", "The supercell has 80 atoms and repeats every 11.2 Å, with the crystal's lattice held. The vacancy is made by removing O²⁻, against a uniform background charge, so no polaron goes with it.", "The potential's own values come from structures that the learned potential PET-MAD relaxed and DFT didn't. The potential was trained on r²SCAN, and has no notion of charge.", "An element's sites are numbered in the order in which the structure lists them.", "Fixed settings of the search for hops, unless a run says otherwise: BFGS relaxes the defect's forms to 0.015 eV/Å or for 150 steps, whichever comes first. A band starts with 5 to 9 images between its ends, and has springs of 1 eV/Å² and the improved tangent. FIRE moves it to 0.3 eV/Å or for 25 steps, and then, with its top image climbing and looser limits for the others, to 0.04 eV/Å or for 80 steps. A band that passes a resting place is split there. A top image that hasn't settled is then moved on its own, by BFGS. A hop is given up if its ends relax to other places, if over 0.12 eV/Å is left on its top image, or if an atom jumps over 2.2 Å between images. In a larger cell BFGS relaxes each form and saddle to 0.01 eV/Å or for 110 steps, with a saddle kept from moving along its band. Any band still running 120 minutes into the search is stopped, and so is any relaxation at 180 minutes.", "Fixed settings of DFT's correction of a hop: it takes up to 10 quasi-Newton steps, which start from the potential's force constants and move no atom over 0.2 Å. They end once the next is predicted to change the energy by under 0.02 eV, or 0.06 after the last that is allowed, and that change is added. A saddle whose first forces reach 0.15 eV/Å (rms) is also tested by a step off it.", "The remaining notes are on the crystal's structure and ground state.", "The gap in r²SCAN is typically 20 to 30% too narrow, by our tests."], "caution": "Some of these results are doubtful; see the notes after them.", "structure": {"cell": {"a": 3.972, "c": 4.113}, "sites": [["Ba", "1a", 0, 0, 0], ["Ti", "1b", 0.5, 0.5, 0.4819], ["O", "1b", 0.5, 0.5, 0.0391], ["O", "2c", 0.5, 0, 0.5221]], "relaxed_in": "r²SCAN", "starting_structure": "a measured one from the Crystallography Open Database"}, "values": {"barrier_in_all_three_directions_eV": 0.74, "hops_calculated_in_DFT": [{"between": "O1 and O2", "length_Å": 2.81, "direction": "along ⟨101⟩", "saddle_above_the_lowest_form_eV": 0.67}, {"between": "O1 and O2", "length_Å": 2.91, "direction": "along ⟨101⟩", "saddle_above_the_lowest_form_eV": 0.74}], "energy_above_the_lowest_form_eV": {"O1": 0.0, "O2": 0.07}, "neighbours_of_the_moving_ion": {"at_the_limiting_saddle": "1 Ti at 1.76 Å and 2 Ba at 2.50 Å", "nearest_other_atom_there": "O at 2.61 Å", "nearest_Ti_there_had_they_not_moved": "1.55 Å", "nearest_Ti_when_it_is_on_its_lattice_site": "2 at 1.99 Å"}, "by_the_learned_potential_alone": {"barrier_in_all_three_directions_without_size_correction_eV": 0.9, "energies_along_the_limiting_hop_without_size_correction_eV": [0.0, 0.28, 0.73, 0.9, 0.65, 0.3, 0.15], "limiting_hop_bows_by_Å": 0.1}}, "ground_state": {"method": "r²SCAN", "program": "dft", "energy_above_hull_meV_per_atom": 0, "magnetic_order": "none"}, "notes_on_the_results": {"notes": ["In PET-MAD the perfect supercell is slightly unstable: relaxed from small random shifts, its atoms end up to 0.08 Å from their sites, and its energy falls by 1.3 meV per atom, or 0.11 eV in all. The hops are those of the distorted supercell, with one of each kind standing for the rest.", "As the potential relaxes it in this supercell, without DFT, the vacancy is lowest at O1. It is 0.15 eV higher at O2.", "The barrier isn't corrected for the strain between the defect and its periodic copies, which is often worth 0.1 eV. The potential's correction, from a cell of 320 atoms (15.9 Å), wasn't applied, since its energies, on structures that it relaxed and DFT didn't, shift there against each other by up to 0.09 eV, which for an anion's vacancy may come from a change of its charge in the potential, and not from strain. By a sum over point charges, the charge's interaction with its copies makes the barrier too high by about 0.5 eV divided by the static permittivity, which wasn't calculated.", "On the potential's vacancy and saddle, r²SCAN found forces of 0.13 eV/Å (rms). Relaxing them in r²SCAN moved atoms by up to 0.05 Å. That took 1 step for the vacancy and 1 step for the saddle.", "The easiest path, which crosses the crystal in the ab plane, takes 0.61 eV, by a calculation that rests partly on structures which only the potential relaxed.", "In the supercell the potential has 0.88 eV for the saddle that limits its own easiest path, and on the same structures, with no atom moved, a second potential, PET-OMat, has 0.77 eV.", "The search follows a limited number of forms and hops, and can miss a lower path. Of 8 candidate hops, 3 were followed to a saddle."]}, "run_times": {"this_property": ["The learned potential PET-MAD, relaxations and nudged elastic bands for a vacancy's hops (79 atoms, at least 3 paths, minima and saddles relaxed again with 319 atoms): 5.7 min on 16 vCPUs (AMD EPYC).", "The learned potential PET-MAD, finite-difference Hessian to precondition DFT's steps, 4 runs (79 atoms): 82 s to 2.3 min each on 4 vCPUs (AMD EPYC), summing to 8.2 min.", "r²SCAN single point, 8 runs (79 atoms, 1 k-point, charged cell): 51 to 76 s each on 4 vCPUs (Intel Xeon), summing to 8.2 min.", "Together these used 2.6 vCPU-hours."]}}